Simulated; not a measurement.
{"formula": "HfAs", "space_group": "P6_3/mmc", "property": "Seebeck coefficient against doping and temperature", "of": {"carriers": "electrons"}, "method": {"name": "Boltzmann equation at a constant relaxation time, on HSE06's bands with spin–orbit coupling, as our own script fitted them to its levels and r²SCAN's", "program": "The DFT code and BoltzTraP2 26.3.1", "known_error": "In our tests on five undoped semimetals at 300 K, it had the wrong sign in two, and missed the measured coefficients by 8 to 79 μV/K, while it gave another, Fe₂VAl, a false gap of about 1 eV. In later tests with the DFT code on ScAs and WSi₂, whose bands overlap by over 1 eV, it had the right signs, and missed their small coefficients by up to 7 μV/K. Our only test on a doped crystal whose bands overlap by over 0.1 eV in r²SCAN was Cu₃SbSe₄, which is really a semiconductor, and there it missed measured coefficients by up to 370 μV/K. Our checks add no k-points between the lines that a note describes, so a value can occasionally be off by several times what they show, above all where many bands cross near an edge, as in a supercell."}, "notes": ["Each mass is that of one parabolic band with as many electrons and the same conductivity or Seebeck coefficient. Those are of the electrons alone, and count the undoped crystal's own among them.", "The values without an axis are for grains of all orientations side by side.", "While one sign of carrier conducts, the coefficient depends on how the relaxation time changes with energy, and not on its length. The second set of values has scattering in proportion to the density of states, which in doped crystals missed measurements by more, nearly always falling short, and sometimes had the wrong sign. Among undoped semimetals it had the measured sign in CoSi, NbP, NbAs, TaAs and ScAs, but on r²SCAN's bands not in Fe₂VAl.", "Doping only moves the Fermi level in the static crystal's bands, which is crude at 10²¹ per cm³. Phonon drag and polarons are left out, and whether the crystal can be so doped or so heated isn't calculated."], "caution": "Some of these results are doubtful; see the notes after them.", "structure": {"cell": {"a": 3.793, "c": 12.684}, "sites": [["Hf", "4f", "1/3", "2/3", 0.6172], ["As", "2a", 0, 0, 0], ["As", "2c", "1/3", "2/3", 0.25]], "relaxed_in": "r²SCAN", "starting_structure": "a calculated one from the Materials Project"}, "values": {"net_doping_per_cm3": [1e+18, 1e+19, 1e+20, 1e+21], "seebeck_coefficient_microvolt_per_K": {"300 K": [-21, -21, -21, -19], "600 K": [-28, -28, -29, -34], "900 K": [-29, -29, -31, -42]}, "seebeck_coefficient_with_scattering_by_density_of_states_microvolt_per_K": {"300 K": [-7, -7, -7, -1], "600 K": [-2, -2, -3, -9], "900 K": [1, 1, 0, -9]}, "seebeck_coefficient_by_axis_microvolt_per_K": {"a": {"300 K": [-18, -18, -18, -18], "600 K": [-23, -23, -24, -31], "900 K": [-22, -22, -24, -36]}, "c": {"300 K": [-35, -35, -34, -22], "600 K": [-50, -50, -50, -45], "900 K": [-58, -58, -59, -63]}}, "conductivity_over_relaxation_time_1e18_per_ohm_m_s": {"300 K": [140, 140, 150, 180], "600 K": [150, 150, 150, 180], "900 K": [160, 160, 160, 180]}, "conductivity_over_relaxation_time_by_axis_1e18_per_ohm_m_s": {"a": {"300 K": [170, 170, 180, 210], "600 K": [180, 180, 180, 210], "900 K": [190, 190, 190, 220]}, "c": {"300 K": [84, 84, 88, 120], "600 K": [86, 86, 89, 120], "900 K": [91, 91, 93, 120]}}, "undoped_seebeck_coefficient_microvolt_per_K": {"300 K": -21, "600 K": -28, "900 K": -29}, "undoped_seebeck_coefficient_with_scattering_by_density_of_states_microvolt_per_K": {"300 K": -7, "600 K": -2, "900 K": 1}, "undoped_seebeck_coefficient_by_axis_microvolt_per_K": {"a": {"300 K": -18, "600 K": -23, "900 K": -22}, "c": {"300 K": -35, "600 K": -50, "900 K": -58}}, "undoped_conductivity_over_relaxation_time_1e18_per_ohm_m_s": {"300 K": 140, "600 K": 150, "900 K": 160}, "undoped_conductivity_over_relaxation_time_by_axis_1e18_per_ohm_m_s": {"a": {"300 K": 170, "600 K": 180, "900 K": 190}, "c": {"300 K": 84, "600 K": 86, "900 K": 91}}, "undoped_carriers_of_each_sign_per_cm3": {"300 K": 6.5e+20, "600 K": 7.5e+20, "900 K": 8.8e+20}, "fermi_level_above_the_conduction_band_bottom_eV": {"300 K": [0.26, 0.26, 0.27, 0.34], "600 K": [0.25, 0.25, 0.26, 0.34], "900 K": [0.24, 0.25, 0.25, 0.33]}, "conductivity_mass_in_electron_masses": {"300 K": [0.25, 0.25, 0.26, 0.32], "600 K": [0.28, 0.28, 0.29, 0.34], "900 K": [0.32, 0.32, 0.32, 0.36]}, "seebeck_mass_in_electron_masses": {"300 K": [1.5, 1.5, 1.5, 1.5], "600 K": [1.5, 1.5, 1.5, 1.6], "900 K": [1.5, 1.5, 1.5, 1.6]}, "highest_power_factor_over_relaxation_time_1e10_W_per_m_K2_s": {"300 K": 6.8, "600 K": 21, "900 K": 33}, "doping_at_that_power_factor_per_cm3": {"300 K": 3e+20, "600 K": 1e+21, "900 K": 1e+21}, "seebeck_coefficient_at_that_power_factor_microvolt_per_K": {"300 K": -21, "600 K": -34, "900 K": -42}, "overlap_of_these_bands_eV": 0.82}, "ground_state": {"method": "r²SCAN", "program": "dft", "energy_above_hull_meV_per_atom": 0, "magnetic_order": "none"}, "notes_on_the_results": {"notes": ["The bands are r²SCAN's, corrected by a fit to HSE06's own levels at 52 k-points. Near the edges the fit misses a point that is left out of it by about 8 meV, on average.", "The bands have an overlap of 0.82 eV. A narrow gap or an overlap can change much with the method, and these results with it.", "The sums count the calculated bands' states within 1.2 eV of the band edges, with BoltzTraP2's limit on the Fermi function's argument (fd._FD_XMAX) set to 60. For the second set, our script finds the mean squared velocity at each energy in bins of 0.005 meV, on up to eight randomly shifted k-meshes.", "BoltzTraP2 interpolated the bands from 1,697 k-points that symmetry leaves distinct, and misses further points in and around the overlap by about 6 meV. The crystal's lattice planes lie up to 12.7 Å apart, so each k-point near a band edge was put on a line of 12 across the zone, at right angles to those planes. As a check, the sums were repeated with lines of half as many, and with a Fourier series that is smoother from one line to the next, and on a coarser mesh of the interpolated bands, each time with other random shifts. That changes the given tables of Seebeck coefficients and conductivities by 2% or less, with a coefficient's size taken as at least 86 μV/K and at most 500.", "If the real crystal has a gap, even HSE06 may leave it too narrow or closed, since the structure was relaxed without one, which can move the bonds that set it.", "The undoped crystal's own electrons and holes change the coefficient by 10 μV/K or more up to 10²¹ per cm³ at 300 K, up to 10²¹ at 600 K and up to 10²¹ at 900 K, and the second set's often at heavier doping and lower temperature too. Those values hang on the overlap, and on giving electrons and holes the same relaxation time.", "The undoped values hang on the overlap, and the coefficient above all on the assumption that electrons and holes have the same relaxation time. At 900 K the two sets disagree even in its sign, so the bands alone don't settle it.", "The highest power factor is sought among the dopings of 10¹⁷ to 10²¹ per cm³ that give the coefficient the carriers' own sign, and leave the Fermi level within 0.5 eV of the overlap. At 600 and 900 K it is still rising at one of those limits. At 300, 600 and 900 K its coefficient is under 100 μV/K in size, so the carriers' own conduction of heat would leave a poor thermoelectric.", "The remaining notes are on the crystal's structure and ground state.", "Only estimates put some other structures of this formula higher, so one may still be lower. They rest partly on a stored DFT result in the DFT code's r²SCAN+rVV10, shifted by a fit to the scale of the DFT code's r²SCAN, and partly on a structure that a learned potential relaxed, and DFT didn't."]}, "run_times": {"this_property": ["r²SCAN+SOC single point with band energies, 24 runs (8 atoms, 484 k-points): from 17 s (bands at 15 k-points) to 2.5 min (bands at 88 k-points) on 16 vCPUs, summing to 23 min.", "Gaussian-process model of a hybrid's correction to the bands, 4 runs: 2 to 3 s each on 4 vCPUs (AMD EPYC), summing to 10 s.", "HSE06+SOC single point with band energies, 7 runs (8 atoms, 50 k-points, bands at 6 k-points, light settings): 3.6 to 5.4 min each on 32 vCPUs (AMD EPYC), summing to 30 min.", "BoltzTraP2, band interpolation and Boltzmann transport, 4 runs (8 atoms, 14 bands): from 76 s to 2.3 min (both of those: 1,697 irreducible k-points) on 4 vCPUs (AMD EPYC), summing to 7.5 min.", "Together these used 23 vCPU-hours."]}}